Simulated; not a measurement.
{"formula": "ZnRh2Se4", "space_group": "Fd-3m", "property": "Seebeck coefficient against doping and temperature", "of": {"carriers": "electrons"}, "method": {"name": "Boltzmann equation at a constant relaxation time, on r²SCAN's bands with spin–orbit coupling", "program": "The DFT code and BoltzTraP2 26.3.1", "known_error": "In our tests on 18 doped crystals with gaps under 1 eV in r²SCAN, it missed 76 measured coefficients by 24 μV/K in the median, and nine in ten by under 100."}, "notes": ["BoltzTraP2 interpolated the bands from 99 k-points that symmetry leaves distinct, and misses further points near the edges by about 1 meV.", "The undoped values hang on the gap, and the coefficient above all on the assumption that electrons and holes have the same relaxation time. At 300 K they hold only for a perfect crystal, since a real one's defects can outnumber so few carriers. At 300 K the coefficient can be tens of μV/K off, since the sums count no state over 18 kT from the Fermi level.", "Each mass is that of one parabolic band with as many electrons and the same conductivity or Seebeck coefficient. Those are of the electrons alone, and count the undoped crystal's own among them.", "While one sign of carrier conducts, the coefficient depends on how the relaxation time changes with energy, and not on its length. The second set of values has scattering in proportion to the density of states, which in doped crystals missed measurements by more, nearly always falling short, and sometimes had the wrong sign.", "Doping only moves the Fermi level in the static crystal's bands, which is crude at 10²¹ per cm³. Phonon drag and polarons are left out, and whether the crystal can be so doped or so heated isn't calculated."], "caution": "Some of these results are doubtful; see the notes after them.", "values": {"net_doping_per_cm3": [1e+18, 1e+19, 1e+20, 1e+21], "seebeck_coefficient_microvolt_per_K": {"300 K": [-493, -297, -125, -52], "600 K": [-479, -400, -218, -100], "900 K": [-331, -354, -285, -139]}, "seebeck_coefficient_with_scattering_by_density_of_states_microvolt_per_K": {"300 K": [-438, -243, -72, -7], "600 K": [-475, -328, -143, -24], "900 K": [-342, -322, -196, -51]}, "conductivity_over_relaxation_time_1e18_per_ohm_m_s": {"300 K": [0.081, 0.8, 7.1, 47], "600 K": [0.12, 0.65, 6.0, 45], "900 K": [0.9, 1.2, 5.3, 42]}, "undoped_seebeck_coefficient_microvolt_per_K": {"300 K": -736, "600 K": -421, "900 K": -327}, "undoped_seebeck_coefficient_with_scattering_by_density_of_states_microvolt_per_K": {"300 K": -1001, "600 K": -504, "900 K": -344}, "undoped_conductivity_over_relaxation_time_1e18_per_ohm_m_s": {"300 K": 9.8e-05, "600 K": 0.081, "900 K": 0.87}, "undoped_carriers_of_each_sign_per_cm3": {"300 K": 1000000000000000.0, "600 K": 1.1e+18, "900 K": 1.4e+19}, "fermi_level_above_the_conduction_band_bottom_eV": {"300 K": [-0.09, -0.02, 0.06, 0.25], "600 K": [-0.21, -0.11, 0.02, 0.23], "900 K": [-0.2, -0.18, -0.04, 0.2]}, "conductivity_mass_in_electron_masses": {"300 K": [0.35, 0.35, 0.4, 0.6], "600 K": [0.43, 0.44, 0.47, 0.62], "900 K": [0.53, 0.53, 0.54, 0.67]}, "seebeck_mass_in_electron_masses": {"300 K": [1.0, 1.0, 1.0, 1.7], "600 K": [1.1, 1.1, 1.2, 1.8], "900 K": [1.4, 1.4, 1.4, 1.8]}, "highest_power_factor_over_relaxation_time_1e10_W_per_m_K2_s": {"300 K": 12, "600 K": 45, "900 K": 81}, "doping_at_that_power_factor_per_cm3": {"300 K": 1e+21, "600 K": 1e+21, "900 K": 1e+21}, "seebeck_coefficient_at_that_power_factor_microvolt_per_K": {"300 K": -52, "600 K": -100, "900 K": -139}, "with_a_coefficient_of_at_least_100_microvolt_per_K": {"highest_power_factor_over_relaxation_time_1e10_W_per_m_K2_s": {"300 K": 11}, "doping_at_that_power_factor_per_cm3": {"300 K": 7e+19}, "seebeck_coefficient_at_that_power_factor_microvolt_per_K": {"300 K": -149}}, "gap_of_these_bands_eV": 0.6}, "structure": {"origin_choice": 2, "cell": {"a": 10.454}, "sites": [["Zn", "8a", 0.125, 0.125, 0.125], ["Rh", "16d", 0.5, 0.5, 0.5], ["Se", "32e", 0.2623, 0.2623, 0.2623]], "relaxed_in": "r²SCAN", "starting_structure": "a calculated one, made by putting other elements into a structure from the Materials Project or the Crystallography Open Database and relaxing it with the learned potential PET-OMat"}, "ground_state": {"method": "r²SCAN", "program": "dft", "energy_above_hull_meV_per_atom": 5, "magnetic_order": "none"}, "notes_on_the_results": {"notes": ["The undoped crystal's own electrons and holes change the coefficient by 10 μV/K or more up to 10¹⁸ per cm³ at 600 K and up to 10¹⁹ at 900 K, and the second set's often at heavier doping and lower temperature too. Those values hang on the gap, and on giving electrons and holes the same relaxation time. r²SCAN usually makes a gap too narrow. HSE06 gives these bands a gap of 1.17 eV.", "The bands have a gap of 0.60 eV, against a gap of 0.66 eV without spin–orbit coupling.", "Within 0.3 eV of their bottom, the conduction bands have minima at a point near k = (0.86, 0, 0) (6 valleys) and at X (3 valleys, shared by 2 bands, 0.27 eV higher). Here k is in the reciprocal axes of the conventional cell. Valleys with a barrier of under 15 meV between them count as one.", "The highest power factor is sought among the dopings of 10¹⁷ to 10²¹ per cm³ that give the coefficient the carriers' own sign, and leave the Fermi level within 0.5 eV of the gap. At 300, 600 and 900 K it is still rising at one of those limits. At 300 K its coefficient is under 100 μV/K in size, so the carriers' own conduction of heat would leave a poor thermoelectric.", "The remaining notes are on the crystal's structure and ground state.", "At its size, the gap in r²SCAN is typically 20 to 40% too narrow, by our tests, and can be under half the real one."]}, "run_times": {"this_property": ["r²SCAN+SOC single point with band energies, 4 runs (14 atoms, 4×4×4 k-mesh): from 15 s (bands at 10 k-points) to 57 s (bands at 44 k-points) on 16 vCPUs (Intel Xeon), summing to 2.4 min.", "BoltzTraP2, band interpolation and Boltzmann transport (14 atoms, 13 bands, 99 irreducible k-points): 7 s on 4 vCPUs (AMD EPYC).", "BoltzTraP2, band interpolation and search for valleys (14 atoms, 13 bands, 99 irreducible k-points): 7 s on 4 vCPUs (AMD EPYC).", "Together these used 39 vCPU-minutes."]}}